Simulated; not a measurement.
{"property": "formation energy and charge levels of a defect in a 2D semiconductor or insulator", "host": "monolayer phosphorene (black phosphorus)", "formula": "P", "defect": "an adatom of Nb", "symbol": "Nb_ad", "series": ["Adatoms on monolayer phosphorene, with what is put in changing", "Monolayers with Nb as an adatom, with the host changing"], "method": "Plane-wave PAW DFT in our DFT code, on a free-standing monolayer that repeats only in its plane, with no symmetry and no vibrations. r²SCAN+rVV10 made 165 rough relaxations in a cell of 48 sites at one k-point, from different sites, remade bonds, random moves and net spins, and from the lowest neutral shapes among 120 relaxations in a learned potential. The search had no starts from the learned potential PET-MAD. In 3,051 other cases its starts gave a neutral form over 0.1 eV (4% of a typical gap) below the other first starts' in 1.0%, and such a form of another defect in 2.4%. That test covered only neutral states. r²SCAN+rVV10 relaxed the lowest few at each charge in the main cell of 144 sites at Γ, and HSE06, which has no dispersion here, relaxed the lowest few of those, and each charge's shape at the next. r²SCAN+rVV10 also tried HSE06's lowest. rev-vdW-DF2 relaxed only r²SCAN+rVV10's lowest, or failing that HSE06's. Each of these three functionals has its own lattice, which is held. Forces were brought under 0.025 eV/Å. The charges from −2 to +2 were tried. The screened hybrid is a single point on HSE06's structure. It is r²SCAN with a share of exact exchange that follows the sheet's calculated screening, from 7% at short range to 100% at long range. Spin–orbit coupling is only in the values that name it, which are single points with any moment along the normal. Each listed charge's lowest state in the main cell was tested by our DFT code's search for lower electronic states. A charged cell is corrected to a lone defect by our own form of the dielectric-slab correction (after Komsa and others, Phys. Rev. X 4, 031044), with r²SCAN+rVV10's static polarisabilities and the far atoms' potentials. The large cell has 256 sites.", "lab_check_and_known_error": "This kind missed its lab check for levels, sites and ionisation energies, and passed it for the type of doping. The levels were measured by tunnelling in Mo and W dichalcogenides on substrates, while these sheets are free, and are themselves uncertain by 0.1 to 0.35 eV. With spin–orbit shifts added, HSE06's one-electron levels missed 21 measured depths by 0.30 eV on average (14% of the gap, against a mark of 10%), mostly by being shallower, and ordered 87% of clearly different pairs rightly. Its charge transition levels missed 12 by 0.29 eV (15%), the screened hybrid's by 0.27 (14%), and both ordered only 55% rightly. HSE06 had the measured type of doping in 24 of 26 cases, and the site, shape or spin in 10 of 14, some of them measured on thicker crystals, and two hosts' ionisation energies missed by 3% on average. Before doubtful measurements were set aside those were 25 of 29, 10 of 15 and, for three hosts, 6%. No formation energy was checked against a measurement. In r²SCAN+rVV10, and mostly in Mo and W dichalcogenides, a cell about twice as large moved formation energies and levels by 0.02 eV on average (under 1% of the mean energy or gap), though a shallow carrier's can move by 0.2. In that functional VASP repeated 49 formation energies to 0.02 eV on average (0.7% of their mean size), and 99 levels to under 0.01 eV (0.3% of the gap). In 59 cases from across this kind, a search with three times the starts found an HSE06 state that was over 0.1 eV lower (4% of a typical gap) at 10 of 195 charges, by up to 0.85 eV, though at none in a Mo or W dichalcogenide.", "definitions": "A defect counts as named while its guests stay near their sites and no other atom leaves its own by most of a bond. Other defects of the same atoms, such as swaps, weren't searched in full. Charge transition levels are thermodynamic, between the lowest shapes and spins found at each charge, and include the weakly screened energy of charging a sheet in vacuum. Of the band gaps, only the screened hybrid's and G₀W₀'s have that energy too, so a level just beyond another method's edge (a negative depth) can be inside a free sheet's gap. The screened hybrid's depths can be a few tenths of an eV too large, as its gap is mostly wider than G₀W₀'s and lacks spin–orbit coupling. A substrate or a dielectric would narrow the gap, and make donors and acceptors shallower. A carrier spreads over the cell if its mean weight on the outer half of the atoms is over 60% of that on all. A charge that is only such a carrier isn't counted, and a method that doesn't hold a charge has no value for its levels. A defect that is positive at mid-gap acts as a donor, and one that is negative as an acceptor, while a neutral one may still be a deep trap. There two charges are given where a level lies within 0.1 eV, and a neutral defect's spread carrier counts as given up. The screening length is 2π times the in-plane polarisability. One-electron levels are Kohn–Sham eigenvalues above that method's valence band, aligned by the far atoms with no charge correction. They're among the ten bands on either side of the last filled one, less those that spread over the cell. Without spin or spin–orbit coupling each holds two electrons. HSE06's solid reservoirs have r²SCAN+rVV10's cells, which are scaled to its own minimum unless they hold layers, chains or molecules. In a limit that is rich in one of the host's elements, the monolayer sets the other's, and no further compound is considered. A method in which the monolayer is unstable against its elements has no such limits. Heights count from the bent sheet, and nearest atoms are in Å from the defect's middle, with z along the normal. Moments are Hirshfeld's. A small v is a vacancy.", "notes": ["In HSE06 neutral Nb_ad is metastable, since the same atoms are lower as another defect, which is described at the end. No barrier between them was calculated, and no other neutral value is of that form.", "Nb_ad(+1) is counted, in r²SCAN+rVV10 and the runs that start from it, with another shape. There: One Nb lies 1.50 Å beyond the sheet's outer plane of atoms, in a hollow, with 4 P at 2.41, 2.44 (×2) and 3.08 Å. The sheet bends by 0.3 Å across the cell.", "Nb_ad(+1) bends or strains the whole cell, so its energy depends on the cell's size.", "Nb_ad(-1) bends or strains the whole cell, so its energy depends on the cell's size.", "At the charge +2, HSE06 didn't hold a further hole at the defect.", "At the charge 0 the atoms ended as another defect than HSE06's, or didn't settle, in r²SCAN+rVV10, rev-vdW-DF2, r²SCAN+rVV10 with spin–orbit coupling and r²SCAN+rVV10 in the large cell, so those values are left out.", "At the charge -2, HSE06 didn't hold a further electron at the defect.", "In the screened hybrid the charge +1 is stable over less than 0.15 eV, which is within the method's error."], "host_values": {"lattice_constants_Å": {"HSE06": [3.284, 4.583], "r²SCAN+rVV10": [3.288, 4.587], "rev-vdW-DF2": [3.309, 4.541]}, "bonds_in_HSE06_Å": {"P–P": [2.2, 2.23]}, "band_gap_eV": {"HSE06": 1.6, "screened hybrid": 2.15, "r²SCAN+rVV10": 1.03, "rev-vdW-DF2": 0.78, "r²SCAN+rVV10 with spin–orbit coupling": 1.03, "G₀W₀ from r²SCAN, on HSE06's structure": 2.18}, "valence_band_from_the_vacuum_eV": {"HSE06": -5.46, "screened hybrid": -5.76, "r²SCAN+rVV10": -5.2, "rev-vdW-DF2": -5.16, "r²SCAN+rVV10 with spin–orbit coupling": -5.2}, "static_screening_length_in_r²SCAN+rVV10_Å": 32.4}, "formation_energy_when_neutral_eV": {"caution": "Some of these results are doubtful; see the notes after them.", "from bcc Nb": {"HSE06": 1.88}, "notes_on_the_results": {"caution": ["In HSE06 the neutral adatom has moved one of the sheet's atoms 1.7 Å off its site, so this isn't a plain adatom's value. At the charge 0 the same atoms were 0.8 eV lower as another defect, in HSE06, which isn't counted. The defect bends or strains the whole cell, so its energies depend on the cell's size, and a substrate would change them."]}}, "energy_released_as_the_free_neutral_atom_joins_the_sheet_eV": {"HSE06": 4.26}, "charge_with_the_Fermi_level_at_mid_gap": {"HSE06": "0", "screened hybrid": "0"}, "charges_stable_within_the_gap": {"HSE06": [0, -1], "screened hybrid": [1, 0, -1]}, "charge_transition_levels": [{"transition": "(+1/0)", "caution": "Some of these results are doubtful; see the notes after them.", "from_the_vacuum_eV": {"HSE06": -5.79, "screened hybrid": -5.76}, "above_the_valence_band_eV": {"HSE06": -0.33, "screened hybrid": 0.0}, "below_the_conduction_band_eV": {"HSE06": 1.93, "screened hybrid": 2.15}, "notes_on_the_results": {"caution": ["In HSE06 the neutral adatom has moved one of the sheet's atoms 1.7 Å off its site, so this isn't a plain adatom's value. At the charge +1, r²SCAN+rVV10 has another shape or spin than HSE06, and rev-vdW-DF2 starts from that. At the charge +1 the carrier is lower when spread over the cell in r²SCAN+rVV10, where a higher state that holds it is counted. At the charge +1 the same atoms were 1.0 eV lower as another defect, in HSE06, which isn't counted. At the charge 0 the same atoms were 0.8 eV lower as another defect, in HSE06, which isn't counted."]}}, {"transition": "(0/-1)", "caution": "Some of these results are doubtful; see the notes after them.", "from_the_vacuum_eV": {"HSE06": -4.05, "screened hybrid": -4.09}, "above_the_valence_band_eV": {"HSE06": 1.41, "screened hybrid": 1.67}, "below_the_conduction_band_eV": {"HSE06": 0.19, "screened hybrid": 0.48}, "notes_on_the_results": {"caution": ["In HSE06 the neutral adatom has moved one of the sheet's atoms 1.7 Å off its site, so this isn't a plain adatom's value. At the charge 0 the same atoms were 0.8 eV lower as another defect, in HSE06, which isn't counted. At the charge -1 the same atoms were 0.6 eV lower as another defect, in r²SCAN+rVV10's rough search, which isn't counted."]}}], "agreement_of_the_methods": "HSE06 and screened hybrid agree on its charge at mid-gap. From the vacuum, the 2 functionals' (+1/0) levels span 0.03 eV, or 2% of HSE06's gap. From the vacuum, the 2 functionals' (0/-1) levels span 0.04 eV, or 3% of HSE06's gap.", "states": [{"charge": 1, "method": "HSE06", "net_spin_μB": 2, "structure": "One P lies 1.12 Å outwards and 1.02 Å sideways from a site of P, with 2 P at 2.10 and 2.15 Å and 1 Nb at 2.50 Å. From it, that site's other neighbours are 1 P at 3.87 Å. One Nb lies 0.40 Å beyond the sheet's outer plane of atoms, in a hollow, with 5 P at 2.35, 2.50 (×2), 2.58 and 2.64 Å. Of the host's atoms, these have drawn apart: P–P from 2.20 to 2.91 Å. The sheet bends by 0.6 Å across the cell.", "largest_moments_μB": ["Nb 1.14", "P 0.15", "P 0.09", "P 0.06", "P 0.06"], "Bader_charges_e": ["P -0.28", "Nb +1.33"], "one_electron_levels_in_the_gap_eV": {"HSE06": ["0.85: up, empty, 61% on P, 39% on Nb", "1.25: up, empty, 68% on P, 32% on Nb", "0.20: down, empty, 88% on P, 12% on Nb", "1.33: down, empty, 66% on P, 34% on Nb", "1.48: down, empty, 73% on P, 27% on Nb", "1.53: down, empty, 67% on P, 33% on Nb"], "r²SCAN+rVV10 with spin–orbit coupling": ["0.59: empty", "0.75: empty", "0.93 (×2): empty", "1.00: empty"]}, "charge_correction_eV": 0.6, "nearest_atoms": ["P 0.53 0.94 2.17", "Nb -0.83 -0.90 1.17", "P -1.32 1.67 1.50", "P 2.27 1.79 1.23", "P -2.94 -0.40 0.27", "P 0.03 -0.94 -1.18", "P -1.43 -3.28 0.39", "P -1.21 2.33 -0.68", "P 3.61 0.06 1.10", "P -1.39 -2.58 -1.75", "P 1.76 -3.11 0.79"], "next_states_found": [{"higher_by_eV": {"HSE06": 0.01}, "net_spin_μB": 2, "structure": "One Nb lies 1.51 Å beyond the sheet's outer plane of atoms, in a hollow, with 4 P at 2.42, 2.46 (×2) and 3.13 Å. The sheet bends by 0.3 Å across the cell."}, {"higher_by_eV": {"HSE06": 0.17}, "net_spin_μB": 2, "structure": "One P lies 0.66 Å outwards and 0.75 Å sideways from a site of P, with 2 P at 2.15 and 2.17 Å and 1 Nb at 2.36 Å. From it, that site's other neighbours are 1 P at 3.06 Å. One Nb lies 0.82 Å beyond the sheet's outer plane of atoms, in a hollow, with 5 P at 2.36, 2.53, 2.56, 2.71 and 2.86 Å. The sheet bends by 0.4 Å across the cell."}]}, {"charge": 0, "method": "HSE06", "net_spin_μB": 1, "structure": "One P lies 1.36 Å outwards and 1.01 Å sideways from a site of P, with 2 P at 2.14 and 2.20 Å and 1 Nb at 2.51 Å. From it, that site's other neighbours are 1 P at 4.29 Å. One Nb lies 0.24 Å outwards and 1.22 Å sideways from a site of P, with 5 P at 2.36, 2.51, 2.53, 2.57 and 2.62 Å. Of the host's atoms, these have drawn apart: P–P from 2.20 to 2.93 Å. The sheet bends by 0.7 Å across the cell.", "largest_moments_μB": ["Nb 0.89", "P 0.07"], "Bader_charges_e": ["P -0.30", "Nb +1.32"], "one_electron_levels_in_the_gap_eV": {"HSE06": ["0.05: up, filled, 53% on P, 47% on Nb", "1.42: up, empty, 60% on P, 40% on Nb", "1.55: up, empty, 79% on P, 21% on Nb"]}, "nearest_atoms": ["P 0.46 -0.89 2.43", "Nb -0.73 0.79 1.00", "P -1.38 -1.61 1.62", "P 2.22 -1.60 1.33", "P -2.94 0.46 0.25", "P 0.05 1.00 -1.40", "P -1.40 3.22 0.29", "P -1.23 -2.23 -0.54", "P 3.57 0.12 1.06", "P 1.77 3.13 0.67", "P 1.93 -2.26 -0.77"], "next_states_found": [{"higher_by_eV": {"HSE06": 0.82}, "net_spin_μB": 1, "structure": "One Nb lies 1.49 Å beyond the sheet's outer plane of atoms, in a hollow, with 4 P at 2.32, 2.40 (×2) and 3.08 Å. The sheet bends by 0.3 Å across the cell."}, {"higher_by_eV": {"HSE06": 1.01}, "net_spin_μB": 1, "structure": "One Nb lies 0.22 Å beyond the sheet's outer plane of atoms, in a hollow, with 6 P at 2.31, 2.42, 2.45, 2.48, 2.69 and 2.82 Å. Of the host's atoms, these have drawn apart: P–P from 2.20 to 2.95 Å and P–P from 2.23 to 3.29 Å. The sheet bends by 0.3 Å across the cell."}]}, {"charge": -1, "method": "HSE06", "net_spin_μB": 2, "structure": "One P lies 1.21 Å outwards and 1.00 Å sideways from a site of P, with 2 P at 2.15 and 2.18 Å and 1 Nb at 2.47 Å. From it, that site's other neighbours are 1 P at 3.88 Å. One Nb lies 0.45 Å outwards and 1.37 Å sideways from a site of P, with 5 P at 2.41, 2.47, 2.53, 2.59 and 2.63 Å. Of the host's atoms, these have drawn apart: P–P from 2.20 to 3.18 Å. The sheet bends by 0.7 Å across the cell.", "largest_moments_μB": ["Nb 1.49", "P 0.08", "P 0.06", "P 0.05"], "Bader_charges_e": ["P -0.36", "Nb +1.22"], "one_electron_levels_in_the_gap_eV": {"HSE06": ["0.20: up, filled, 76% on P, 24% on Nb", "0.45: up, filled, 52% on P, 48% on Nb", "0.70: up, filled, 63% on P, 37% on Nb", "0.01: down, filled, 97% on P", "0.43: down, filled, 88% on P, 11% on Nb"], "r²SCAN+rVV10 with spin–orbit coupling": ["0.18: filled", "0.34: filled", "0.46: filled", "0.66: filled"]}, "charge_correction_eV": 0.6, "nearest_atoms": ["P 0.60 -0.87 2.49", "Nb -0.88 0.80 1.43", "P 0.07 0.94 -0.90", "P -1.29 -1.71 1.92", "P 2.32 -1.74 1.47", "P -3.09 0.51 0.52", "P -1.43 3.20 0.52", "P -1.23 -2.19 -0.29", "P 3.61 0.03 1.23", "P 1.97 -2.30 -0.64"], "next_states_found": [{"higher_by_eV": {"HSE06": 0.16}, "net_spin_μB": 0, "structure": "One P lies 1.16 Å outwards and 0.90 Å sideways from a site of P, with 2 P at 2.15 and 2.18 Å and 1 Nb at 2.44 Å. From it, that site's other neighbours are 1 P at 3.83 Å. One Nb lies 0.46 Å beyond the sheet's outer plane of atoms, in a hollow, with 5 P at 2.37, 2.44, 2.50 and 2.58 (×2) Å. Of the host's atoms, these have drawn apart: P–P from 2.20 to 3.21 Å. The sheet bends by 0.7 Å across the cell. Its moments are opposed (a broken-symmetry state), so this isn't a true gap between multiplets."}, {"higher_by_eV": {"HSE06": 1.09}, "net_spin_μB": 0, "structure": "One Nb lies 1.50 Å beyond the sheet's outer plane of atoms, in a hollow, with 3 P at 2.30 and 2.35 (×2) Å. The sheet bends by 0.2 Å across the cell."}]}], "lowest_neutral_shapes_of_the_search": [{"method": "r²SCAN+rVV10, roughly, in the small cell", "above_the_lowest_eV": 0.0, "net_spin_μB": 1, "structure": "One Nb lies 0.15 Å beyond the sheet's outer plane of atoms, in a hollow, with 6 P at 2.33, 2.42, 2.45, 2.49, 2.71 and 2.80 Å. Of the host's atoms, these have drawn apart: P–P from 2.21 to 2.85 Å and P–P from 2.25 to 3.40 Å. The sheet bends by 0.2 Å across the cell."}, {"method": "r²SCAN+rVV10, roughly, in the small cell", "above_the_lowest_eV": 0.06, "net_spin_μB": 1, "structure": "One Nb lies 1.48 Å beyond the sheet's outer plane of atoms, in a hollow, with 4 P at 2.33, 2.39 (×2) and 3.04 Å. The sheet bends by 0.2 Å across the cell."}, {"method": "r²SCAN+rVV10, roughly, in the small cell", "above_the_lowest_eV": 0.19, "net_spin_μB": 1, "structure": "One Nb lies 1.28 Å beyond the sheet's outer plane of atoms, in a hollow, with 4 P at 2.26, 2.41 and 2.50 (×2) Å. Of the host's atoms, these have drawn apart: P–P from 2.21 to 3.07 Å. The sheet bends by 0.3 Å across the cell."}, {"method": "r²SCAN+rVV10, roughly, in the small cell", "above_the_lowest_eV": 0.21, "net_spin_μB": 1, "structure": "One Nb lies 1.50 Å beyond the sheet's outer plane of atoms, in a hollow, with 3 P at 2.38 Å. The sheet bends by 0.2 Å across the cell."}], "the_same_neutral_atoms_as_another_defect": {"lower_by_eV": {"HSE06": 0.79}, "method": "HSE06", "net_spin_μB": 3, "structure": "One Nb lies in the sheet's middle plane, in a hollow, with 8 P at 2.55 (×4), 2.60 (×2) and 2.78 (×2) Å. Of the host's atoms, these have drawn apart: P–P from 2.23 to 3.87 Å and P–P from 2.23 to 3.88 Å. The sheet bends by 0.7 Å across the cell."}, "run_times": ["r²SCAN+rVV10 single point in our DFT code (48 atoms): 12 s on 4 vCPUs (AMD EPYC).", "r²SCAN+rVV10 rough relaxations of the search, up to eight in turn, in our DFT code, 33 runs (49 atoms): 43 to 3,484 s each on 4 vCPUs (AMD EPYC 9755).", "relaxations with a learned potential, and not DFT (49 atoms): 10 s on one shared H100.", "r²SCAN+rVV10 single point in our DFT code, 5 runs (144 to 145 atoms): 32 to 182 s each on 16 vCPUs (AMD EPYC, AMD EPYC 9755).", "r²SCAN+rVV10 relaxation in our DFT code, 22 runs (145 atoms): 262 to 1,093 s each on 16 vCPUs (AMD EPYC 9755).", "HSE06 single point in our DFT code (144 atoms): 13 s on one H200.", "HSE06 relaxation in our DFT code, 15 runs (145 atoms): 15 to 41 s each on one H100.", "r²SCAN+rVV10 search for a lower electronic state in our DFT code, 5 runs (145 atoms): 265 to 2,012 s each on 16 vCPUs (AMD EPYC 9755, Intel Xeon 6975P-C).", "HSE06 search for a lower electronic state in our DFT code, 6 runs (145 atoms): 31 to 96 s each on one H100.", "screened hybrid single point in our DFT code (144 atoms): 35 s on one H200.", "screened hybrid single point with a search for a lower electronic state in our DFT code, 3 runs (145 atoms): 112 to 131 s each on one H100.", "rev-vdW-DF2 single point in our DFT code (144 atoms): 20 s on 16 vCPUs (AMD EPYC).", "rev-vdW-DF2 relaxation with a search for a lower electronic state in our DFT code, 3 runs (145 atoms): 196 to 495 s each on 16 vCPUs (AMD EPYC 9755, Intel Xeon 6975P-C).", "r²SCAN+rVV10 spin–orbit single point in our DFT code (144 atoms): 10 s on one H100.", "r²SCAN+rVV10 spin–orbit single point with a search for a lower electronic state in our DFT code, 3 runs (145 atoms): 27 to 34 s each on one H100.", "r²SCAN+rVV10 single point in our DFT code (256 atoms): 11 s on one H200.", "r²SCAN+rVV10 relaxation in our DFT code, 3 runs (257 atoms): 25 to 38 s each on one H100."]}